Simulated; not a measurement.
{"formula": "Li3Bi", "space_group": "Fm-3m", "property": "band gap under pressure", "method": {"name": "r²SCAN, from cells of slightly less and more volume with the shape and atoms relaxed, at 0 K", "program": "dft", "known_error": "In our tests of r²SCAN on nine mostly stiff crystals without moments, the gap's dE/d ln V was on average 1.0 eV from the measured one and its dE/dP 7 meV per GPa, though a soft crystal's error per GPa can be many times that."}, "notes": ["The remaining notes are on the crystal's structure and ground state.", "A real form can lie above another if it is made at high pressure or temperature. DFT can also misrank two forms, as r²SCAN puts rutile above anatase, and hcp Co above bcc.", "Without spin–orbit coupling, the gap in r²SCAN of a compound of Pb, Bi or Po can be far wider than the real one, as it is in PbTe and Bi₂Te₃.", "With spin–orbit coupling a gap in r²SCAN is usually too narrow, so it needn't be nearer the real one than the gap without."], "caution": "Some of these results are doubtful; see the notes after them.", "values": {"gap_slope_with_pressure_meV_per_GPa": 14.3, "gap_slope_with_log_volume_eV": -0.42, "least_direct_gap_slope_with_log_volume_eV": -5.28, "hydrostatic_bulk_modulus_GPa": 29.7}, "structure": {"cell": {"a": 6.701}, "sites": [["Li", "4a", 0, 0, 0], ["Li", "8c", 0.25, 0.25, 0.25], ["Bi", "4b", 0.5, 0.5, 0.5]], "relaxed_in": "r²SCAN", "starting_structure": "a calculated one from the Materials Project"}, "ground_state": {"method": "r²SCAN", "program": "dft", "energy_above_hull_meV_per_atom": 7, "band_gap_eV": 0.76, "band_gap_with_spin_orbit_eV": 0.2, "magnetic_order": "none"}, "notes_on_the_results": {"notes": ["With 2% less and more volume (steps of 0.02 in ln V), and the shape and atoms relaxed, the pressure changes by +0.62 and −0.57 GPa, which is a bulk modulus of 29.7 GPa.", "The r²SCAN gap changes by +9 meV when squeezed and by −8 meV when stretched, so dE/d ln V is −0.42 eV and dE/dP is 14.3 meV per GPa.", "The least direct gap changes by +107 meV when squeezed and by −104 meV when stretched, so its dE/d ln V is −5.28 eV and its dE/dP is 177.8 meV per GPa.", "A slope of under 1 eV in the volume is within the method's error, so even its sign is unsure.", "Spin–orbit coupling more than halves the gap in r²SCAN, so these values, which leave it out, may be far off.", "The remaining notes are on the crystal's structure and ground state.", "The crystal lies 7 meV per atom above another structure of this formula, one from the Materials Project in space group P6_3/mmc."]}, "run_times": {"this_property": ["r²SCAN relaxation in a fixed cell, 3 runs (4 atoms, 8×8×8 k-mesh, 1 step): 5 to 6 s each on 4 vCPUs (AMD EPYC), summing to 16 s.", "r²SCAN single point with band energies, 3 runs (4 atoms, 7×7×7 k-mesh, bands at 21 k-points): 3 to 5 s each on 4 vCPUs (AMD EPYC), summing to 12 s.", "Together these used 1.9 vCPU-minutes."]}}